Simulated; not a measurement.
{"formula": "Ag2Au8Sn", "space_group": "C2/m", "property": "Mössbauer parameters", "of": {"nucleus": "197Au"}, "method": {"name": "r²SCAN", "program": "dft", "known_error": "Those of linear gold(I) were 11 to 38% too small, and those of square-planar gold(III) up to 1.9 mm/s off, most of all where the measured one is near zero."}, "notes": ["Spin–orbit coupling is left out, which can move the gradients at and beside Au and Sn. In our tests it moved some heavy elements' by next to nothing, and Bi's in Bi₂Se₃ by over half.", "Where the asymmetry is near 1, the signs and Vzz's axis say little."], "caution": "Some of these results are doubtful; see the notes after them.", "structure": {"cell": {"a": 14.995, "b": 4.175, "c": 6.586, "beta": 106.51}, "sites": [["Ag", "4i", 0.2736, 0, 0.3675], ["Au", "4i", 0.0925, 0, 0.4504], ["Au", "4i", 0.1841, 0, 0.9074], ["Au", "4i", 0.3615, 0, 0.8183], ["Au", "4i", 0.4512, 0, 0.2796], ["Sn", "2a", 0, 0, 0]], "relaxed_in": "r²SCAN", "starting_structure": "a calculated one from the Alexandria database"}, "values": {"sites": {"Au1": {"isomer_shift_mm_per_s": null, "quadrupole_splitting_mm_per_s": 0.43, "Vzz_1e21_V_per_m2": 3.6, "asymmetry": 0.91, "Vzz_axis": "at 23° to its shortest bond (to Sn)"}, "Au2": {"isomer_shift_mm_per_s": null, "quadrupole_splitting_mm_per_s": 0.43, "Vzz_1e21_V_per_m2": 3.67, "asymmetry": 0.81, "Vzz_axis": "along its bonds to Au and Sn"}, "Au3": {"isomer_shift_mm_per_s": null, "quadrupole_splitting_mm_per_s": -0.79, "Vzz_1e21_V_per_m2": -7.33, "asymmetry": 0.32, "Vzz_axis": "at 42° to its shortest bond (to Au)"}, "Au4": {"isomer_shift_mm_per_s": null, "quadrupole_splitting_mm_per_s": -0.63, "Vzz_1e21_V_per_m2": -5.81, "asymmetry": 0.35, "Vzz_axis": "at 26° to its shortest bond (to Au)"}}}, "ground_state": {"method": "r²SCAN", "program": "dft", "energy_above_hull_meV_per_atom": 35, "magnetic_order": "none"}, "notes_on_the_results": {"notes": ["The parameters are for atoms at rest. Velocities are for the γ ray of 77.3 keV. The splitting has the sign of eQVzz, for the ground level's tabulated quadrupole moment Q of +547 mb (Stone, IAEA, INDC(NDS)-0833, 2021). A site's number counts its element's sites in the structure's order.", "At Au1 the isomer shift comes out as −0.03 mm/s.", "At Au1, a coarser mesh of k-points changes the quadrupole splitting by 0.04 mm/s.", "At Au2 the isomer shift comes out as −0.19 mm/s.", "At Au2, a coarser mesh of k-points changes the quadrupole splitting by 0.03 mm/s.", "At Au3 the isomer shift comes out as +0.25 mm/s.", "At Au3, a coarser mesh of k-points changes the quadrupole splitting by 0.05 mm/s.", "At Au4 the isomer shift comes out as −0.22 mm/s.", "By Löwdin's projections in the DFT code, Au2's d orbitals hold 9.77 electrons, and dxy + dx²−y² − (dxz + dyz)/2 − dz² is +0.02, with z along the axis of Vzz; Au3's d orbitals hold 9.76 electrons, and dxy + dx²−y² − (dxz + dyz)/2 − dz² is −0.02, with z along the axis of Vzz; Au4's d orbitals hold 9.76 electrons, and dxy + dx²−y² − (dxz + dyz)/2 − dz² is −0.01, with z along the axis of Vzz. These counts move charge from anions to cations, so they compare only between sites with like neighbours, and to about 0.03 electron. A positive imbalance makes Vzz more positive, but uneven p orbitals, which aren't counted, often outweigh it.", "The isomer shift is against a source in Pt, from the density at the nucleus by a straight line that is fitted to the measured shifts of 12 sites. It misses those by nearly a fifth of their range, so the shift isn't given as a value."]}, "run_times": {"this_property": ["r²SCAN single point with electric field gradients (11 atoms, 1,024 k-points): 90 s on 16 vCPUs (Intel Xeon).", "r²SCAN single point with electric field gradients on a coarser k-mesh as a check (11 atoms, 450 k-points): 53 s on 4 vCPUs (Intel Xeon).", "r²SCAN single point (11 atoms, 450 k-points): 26 s on 16 vCPUs (AMD EPYC).", "Together these used 34 vCPU-minutes."]}}